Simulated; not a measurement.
{"formula": "CaHg3Br8", "space_group": "R-3m", "property": "one free layer's structure and bands, and the energy to peel it off the crystal", "method": {"name": "r²SCAN+rVV10, with HSE06 for the gap that is marked so", "program": "dft", "known_error": "In our tests its exfoliation energies lay within the wide scatter of measurements for three crystals and 35% under the one measurement for a fourth, the gaps of 11 monolayers were on average a fifth narrower than tunnelling spectra give on a substrate (which itself narrows them), and the ionisation energies of three dichalcogenides were within 0.15 eV of the usual values on a substrate, so that with the narrow gaps their affinities came out 0.4 to 0.6 eV too large, while wide-gap BN's ionisation energy was 1.5 eV too small. Those tests were all without HSE06."}, "notes": ["The layer's other figures leave out spin–orbit coupling.", "The shortest contact between the crystal's layers is Br–Br.", "The layer was relaxed with about 14 Å of vacuum between its images, keeping its symmetry, and wasn't tested for distortions or unstable vibrations. Its cell is converged to about 0.3% by its stress, with any steps made between relaxations in fixed cells.", "The space group and the ground state are the bulk crystal's, as are the sizes of the errors in the later notes, though their warnings about the method hold for the layer too.", "The remaining notes are on the crystal's structure and ground state.", "The gap of a halide in r²SCAN+rVV10 is typically 25 to 35% too narrow, by our tests.", "With spin–orbit coupling a gap in r²SCAN+rVV10 is usually too narrow, so it needn't be nearer the real one than the gap without."], "caution": "Some of these results are doubtful; see the notes after them.", "values": {"exfoliation_energy_meV_per_Å2": 12.2, "exfoliation_energy_meV_per_atom": 58, "layer_band_gap_eV": 2.6, "layer_gap_is_direct": true, "layer_valence_top_at": "Γ", "layer_conduction_bottom_at": "Γ", "layer_band_gap_hse06_eV": 3.27, "layer_band_gap_with_spin_orbit_eV": 2.49, "layer_ionisation_energy_eV": 7.37, "layer_electron_affinity_eV": 4.77, "layer_magnetic_order": "none", "layer_thickness_between_outermost_nuclei_Å": 3.24, "layer_strain_when_freed_percent": -0.2, "layer_spacing_in_the_crystal_Å": 6.31, "shortest_contact_between_layers_Å": 3.85}, "structure": {"free_layer": {"layer_group_in_its_standard_setting": "p-3m1", "cell": {"a": 8.115, "b": 8.115, "gamma": 120.0}, "columns": ["element", "x", "y", "height_Å"], "atoms": [["Ca", 0.0, 0.0, 0.0], ["Hg", 0.0, 0.5, 0.0], ["Hg", 0.5, 0.0, 0.0], ["Hg", 0.5, 0.5, 0.0], ["Br", 0.1699, 0.3397, -1.622], ["Br", 0.1699, 0.8301, -1.622], ["Br", 0.6603, 0.8301, -1.622], ["Br", 0.6667, 0.3333, -1.581], ["Br", 0.3333, 0.6667, 1.581], ["Br", 0.3397, 0.1699, 1.622], ["Br", 0.8301, 0.1699, 1.622], ["Br", 0.8301, 0.6603, 1.622]], "relaxed_in": "r²SCAN+rVV10"}, "bulk_crystal": {"cell": {"a": 8.133, "c": 18.926}, "sites": [["Ca", "3a", 0, 0, 0], ["Hg", "9e", 0.5, 0, 0], ["Br", "6c", 0, 0, 0.2498], ["Br", "18h", 0.1634, 0.8366, 0.5816]], "relaxed_in": "r²SCAN+rVV10", "starting_structure": "a calculated one from the Alexandria database"}}, "ground_state": {"method": "r²SCAN+rVV10", "program": "dft", "energy_above_hull_meV_per_atom": 25, "magnetic_order": "none"}, "notes_on_the_results": {"notes": ["Where the edges lie is less sure than the gap, since other valleys may come close.", "In HSE06, by the DFT code, at the same positions and without spin–orbit coupling, the layer's gap is 3.27 eV, direct or nearly so. The crystal's gap in HSE06 is 2.67 eV.", "In the DFT code's r²SCAN+rVV10, the layer's gap is 2.49 eV with spin–orbit coupling and 2.60 eV without.", "The remaining notes are on the crystal's structure and ground state.", "The crystal's relaxation began in space group C2/m with 12 atoms in the primitive cell, and ended within 0.03 Å of the higher symmetry of space group R-3m."]}, "run_times": {"this_property": ["r²SCAN+rVV10 single point, 9 runs (12 atoms): from 20 s (9 k-points, cell with vacuum) to 32 s (45 k-points) on 4 vCPUs (Intel Xeon), summing to 4.1 min.", "r²SCAN+rVV10 relaxation in a fixed cell, 3 runs (12 atoms, 9 k-points, cell with vacuum, 4 steps): 30 to 32 s each on 4 vCPUs (Intel Xeon), summing to 93 s.", "r²SCAN+rVV10 single point with band energies, 2 runs (12 atoms, 9 k-points, bands at 43 k-points, cell with vacuum): 9 to 24 s each on 16 vCPUs.", "r²SCAN+rVV10 single point with band energies, 2 runs (12 atoms, 9 k-points, bands at 8 k-points, cell with vacuum): 27 to 39 s each on 4 vCPUs (Intel Xeon).", "HSE06 single point (12 atoms, 9 k-points, cell with vacuum): 13 s on 32 vCPUs (Intel Xeon).", "HSE06 single point with band energies (12 atoms, 3×3×3 k-mesh, bands at 3 k-points): 29 s on 16 vCPUs (Intel Xeon).", "r²SCAN+rVV10+SOC single point with band energies, 2 runs (12 atoms, 9 k-points, cell with vacuum): 16 s (bands at 7 k-points) and 24 s (with a search for the band edges over many further k-points) on 16 vCPUs (Intel Xeon).", "Together these used 61 vCPU-minutes."]}}